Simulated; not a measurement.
{"formula": "Li2CeBr6", "space_group": "P-31m", "property": "electric field gradients and quadrupole couplings", "method": {"name": "r²SCAN+rVV10", "program": "dft", "known_error": "In our tests on 74 crystals, 83 quadrupole couplings of various elements lay typically 10% from the measured ones, and within 25% four times in five, though small ones can be far off."}, "notes": ["The gradients are for atoms at rest. Vzz is the tensor's principal value of largest size. A coupling is the size of eQVzz/h, for the isotope's tabulated quadrupole moment Q (Stone, IAEA, INDC(NDS)-0833, 2021).", "Spin–orbit coupling is left out, which can move the gradients at and beside Ce. In our tests it moved some heavy elements' by next to nothing, and Bi's in Bi₂Se₃ by over half.", "The remaining notes are on the crystal's structure and ground state.", "r²SCAN leaves the 4f electron of trivalent Ce at the Fermi level, which can make an insulator a metal. A partly filled 4f shell has several states in r²SCAN, and a calculation can end in one that is up to 0.1 eV per atom above the lowest.", "The gap of a halide in r²SCAN+rVV10 is typically 25 to 35% too narrow, by our tests."], "caution": "The crystal's structure or ground state is in some doubt; see the notes after the results.", "values": {"sites": {"Li": {"Vzz_1e21_V_per_m2": 0.0}, "Ce": {"Vzz_1e21_V_per_m2": 3.43, "asymmetry": 0.0}, "Br": {"Vzz_1e21_V_per_m2": 5.48, "asymmetry": 0.22, "Vzz_axis": "towards a neighbouring Ce", "isotope": "79Br", "quadrupole_coupling_size_MHz": 40.9, "highest_NQR_line_MHz": 20.6}}}, "structure": {"cell": {"a": 6.838, "c": 6.28}, "sites": [["Li", "2c", "1/3", "2/3", 0], ["Ce", "1a", 0, 0, 0], ["Br", "6k", 0.3385, 0, 0.2464]], "relaxed_in": "r²SCAN+rVV10", "starting_structure": "a calculated one, made by putting other elements into a structure from the Materials Project or the Crystallography Open Database and relaxing it with the learned potential PET-OMat"}, "ground_state": {"method": "r²SCAN+rVV10", "program": "dft", "energy_above_hull_meV_per_atom": 0, "magnetic_order": "none"}, "notes_on_the_results": {"notes": ["By Löwdin's projections, Br's p orbital along the axis of Vzz holds 1.72 electrons, and the two across it 1.84 each on average. These counts move charge from anions to cations, so they compare only between sites with like neighbours, and to about 0.03 electron. In our tests an imbalance of under 0.2 electron followed the gradient poorly.", "At Li, Vzz is under 0.005 in size, and is counted as zero.", "The remaining notes are on the crystal's structure and ground state.", "Its Ce comes out tetravalent, with no moment, which is doubtful in a compound without N, O, F or Cl: in our tests Ce was trivalent in all 30 such compounds that had a gap and a measured structure, though most of their formulas ask for that. So the real crystal, if it exists, may have moments on Ce, and then a narrower gap or none, whatever the method's usual error."]}, "run_times": {"this_property": ["r²SCAN+rVV10 single point with electric field gradients (9 atoms, 150 k-points): 64 s on 4 vCPUs (Intel Xeon).", "r²SCAN+rVV10 single point (9 atoms, 150 k-points): 39 s on 4 vCPUs (Intel Xeon).", "Together these used 6.9 vCPU-minutes."]}}